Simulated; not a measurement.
{"formula": "CuGaSe2", "space_group": "I-42d", "property": "relaxed structure and ground state", "method": {"name": "HSEsol", "program": "dft", "in_general": "The crystal is relaxed with density functional theory in a plane-wave PAW code, using HSEsol, a hybrid of PBEsol with a quarter of exact exchange at short range, with spin. DFT starts from a learned potential's guess (PET-MAD or PET-OMat) where that lies near the starting structure, and from the starting structure too where the guess goes far. A few collinear magnetic orders are tried wherever a moment survives, and the relaxation keeps the starting symmetry unless such an order lowers it. All this is at 0 K, for perfectly ordered crystals, without zero-point energy, spin–orbit coupling, a Hubbard U or long-range dispersion forces. Here r²SCAN relaxes each crystal first and searches its magnetic orders. HSEsol then relaxes it again on a coarser k-mesh, and its energy is corrected to the usual mesh by the change that r²SCAN shows between the two. In HSE06, where we tested it, that leaves an error of about 2 meV per atom in an insulator, and up to 20 in a metal. Where both functionals give a crystal no moments and a gap of over 0.15 eV, and r²SCAN shows that the coarser mesh displaces its structure, that is corrected in the same way.", "caveats": ["HSEsol keeps HSE06's screening length, which HSE06's authors chose partly by its agreement with 13 solids' measured band gaps, and this crystal may have been among them."]}, "structure": {"cell": {"a": 5.576, "c": 10.998}, "sites": [["Cu", "4a", 0, 0, 0], ["Ga", "4b", 0, 0, 0.5], ["Se", "8d", 0.2491, 0.25, 0.125]], "relaxed_in": "HSEsol", "starting_structure": "a measured one from the Crystallography Open Database", "before_relaxation": {"space_group": "I-42d", "cell": {"a": 5.619, "c": 11.026}, "sites": [["Cu", "4a", 0, 0, 0], ["Ga", "4b", 0, 0, 0.5], ["Se", "8d", 0.2506, 0.25, 0.125]]}}, "values": {"volume_Å3_per_atom": 21.37, "density_g_per_cm3": 5.66, "formation_energy_eV_per_atom": -0.636, "band_gap_eV": 1.39, "least_direct_gap_eV": 1.39, "magnetic_order": "none"}, "measured": ["Measured at 293 K: a = 5.619 Å and c = 11.026 Å (Souilah et al., Journal of Solid State Chemistry, 2010; COD 1563485). The relaxed volume is 1.8% smaller. In the measured cell, the relaxed fractional coordinates put every atom within 0.01 Å of its measured place."], "notes_on_the_results": {"notes": ["Relaxed CuGaSe₂: space group I-42d, 8 atoms in the primitive cell, 21.37 Å³ per atom, 5.66 g/cm³", "Neighbours: Cu has 4 Se at 2.40 Å [CuSe₄ tetrahedron]. Ga has 4 Se at 2.41 Å [GaSe₄ tetrahedron]. Se has 2 Cu at 2.40 Å and 2 Ga at 2.41 Å. The shortest Cu–Cu distance is 3.92 Å, Cu–Ga 3.92 Å and Ga–Ga 3.92 Å.", "Formation energy: −0.636 eV per atom, from fcc Cu (space group Fm-3m), α-Ga (space group Cmce) and trigonal Se (space group P3_121).", "Magnetism: no moments. No lower state with moments came from a search in r²SCAN, or from a start with high spins in HSEsol.", "r²SCAN had relaxed the crystal to 21.81 Å³ per atom.", "Band gap (HSEsol): 1.39 eV, direct, at Γ. On this structure r²SCAN's gap is 0.70 eV, and direct."]}, "run_times": {"this_calculation": ["r²SCAN single point, 5 runs (8 atoms): from 6 s (75 k-points) to 31 s (256 k-points) on 4 vCPUs (Intel Xeon), summing to 86 s.", "r²SCAN relaxation (8 atoms, 5×5×5 k-mesh, 4 steps): 29 s on 4 vCPUs (Intel Xeon).", "HSEsol single point, 5 runs (8 atoms): from 29 s (5×5×5 k-mesh) to 3.8 min (75 k-points, spin-polarised) on 16 vCPUs (Intel Xeon), summing to 6.7 min.", "PBEsol+U single point (8 atoms, 16 k-points, spin-polarised): 13 s on 4 vCPUs (Intel Xeon).", "HSEsol relaxation (8 atoms, 75 k-points, 4 steps): 4.2 min on 16 vCPUs (Intel Xeon).", "r²SCAN single point with band energies, 2 runs (8 atoms, 147 k-points): 9 s (bands at 3 k-points) and 24 s (bands at 90 k-points) on 4 vCPUs (Intel Xeon).", "Together these used 3.1 vCPU-hours."]}}